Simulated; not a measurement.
{"formula": "SrP5", "space_group": "P2_1", "property": "spin–orbit splittings at the band edges", "method": {"name": "r²SCAN with spin–orbit coupling", "program": "dft", "known_error": "In our tests on 11 semiconductors with no atom heavier than tellurium, r²SCAN's split-off energies were typically 5% under the measured ones (in Carrier and Wei, arXiv:cond-mat/0403409), while its gaps are usually too narrow, and its spin splittings have had only one test against measurement (Sakano et al., arXiv:1205.3005)."}, "notes": ["The bands, and so the gap, were made self-consistent with spin–orbit coupling, with no atom moved.", "Coordinates of k are in the reciprocal axes of the conventional cell."], "structure": {"cell": {"a": 5.68, "b": 16.725, "c": 6.023, "beta": 103.34}, "sites": [["Sr", "2a", 0.0559, 0, -0.0093], ["Sr", "2a", 0.4009, 0.77, 0.9748], ["P", "2a", 0.1009, 0.1333, 0.3414], ["P", "2a", 0.1502, 0.8582, 0.3345], ["P", "2a", 0.1598, 0.2574, 0.2699], ["P", "2a", 0.1969, 0.3227, 0.5922], ["P", "2a", 0.2855, 0.623, 0.6565], ["P", "2a", 0.2958, 0.4384, 0.4621], ["P", "2a", 0.322, 0.6253, 0.2986], ["P", "2a", 0.3214, 0.0797, 0.664], ["P", "2a", 0.3433, 0.9266, 0.6233], ["P", "2a", 0.3812, 0.5024, 0.7855]], "relaxed_in": "r²SCAN", "starting_structure": "a calculated one from the Open Quantum Materials Database"}, "values": {"r²SCAN_gap_without_the_coupling_eV": 0.72, "r²SCAN_gap_with_the_coupling_eV": 0.72, "valence_top_at": "near k = (0.21, 0, −0.5)", "conduction_bottom_at": "near k = (0.44, 0, −0.25)", "valence_spin_splitting_meV": 3, "conduction_spin_splitting_meV": 6}, "ground_state": {"method": "r²SCAN", "program": "dft", "energy_above_hull_meV_per_atom": 55, "magnetic_order": "none"}, "notes_on_the_results": {"notes": ["Without the coupling, neither edge is a threefold level that lies clear of the other bands, so no split-off energy is given.", "Spins at the valence edge: the band's two branches lie 3.1 meV apart. The edge is a valley away from the k-points at which time reversal makes them meet, so it has no linear coefficient. Of such points the band comes nearest to the edge at the zone-boundary point k = (0, 0, 0.5), 20 meV lower, near which its branches part by 2αk, with α of 0.06 eV Å along [1 0 1], under 0.05 along [0 1 0], and next to nothing at right angles to both.", "Spins at the conduction edge: the band's two branches lie 6.3 meV apart. The edge is a valley away from the k-points at which time reversal makes them meet, so it has no linear coefficient.", "The remaining notes are on the crystal's structure and ground state.", "At its size, the gap in r²SCAN is typically 20 to 40% too narrow, by our tests, and can be under half the real one."]}, "run_times": {"this_property": ["r²SCAN+SOC single point with band energies (24 atoms, 30 k-points, with a search for the band edges over many further k-points): 2.0 min on 16 vCPUs (AMD EPYC)."]}}